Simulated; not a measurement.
{"formula": "Mg2Rh2Ga", "space_group": "P4/mbm", "property": "Bader charges", "method": {"name": "r²SCAN, with Bader's analysis of the density", "program": "our DFT code", "known_error": "In our tests on over 100 crystals, our DFT code's and VASP's mean charges of an element differed by 0.01 e in the median, and by about 0.3 e at most, in perchlorates, where our DFT code's match a calculation with all the electrons."}, "notes": ["A Bader charge is not an oxidation state: in a salt it's usually smaller, and in an alloy it also counts how the atoms share the space.", "Our own script averages the atoms' charges, and gives any maximum of the density on a bond between two like atoms of a non-metal or metalloid to those atoms.", "Electrons between the atoms, as in an electride, count as an atom's unless the density has a maximum there."], "structure": {"cell": {"a": 6.325, "c": 4.092}, "sites": [["Mg", "4g", 0.1631, 0.6631, 0], ["Rh", "4h", 0.3556, 0.8556, 0.5], ["Ga", "2b", 0, 0, 0.5]], "relaxed_in": "r²SCAN", "starting_structure": "a calculated one from the Open Quantum Materials Database"}, "values": {"mean_charges_e": {"Mg": 1.57, "Rh": -1.63, "Ga": 0.12}, "mean_basin_volumes_Å3": {"Mg": 6.1, "Rh": 26.2, "Ga": 17.2}}, "ground_state": {"method": "r²SCAN", "program": "our DFT code", "energy_above_hull_meV_per_atom": 5, "magnetic_order": "none"}, "run_times": {"this_property": ["Our DFT code, r²SCAN single point with Bader charges (10 atoms, 512 k-points): 27 s on 4 vCPUs (AMD EPYC)."]}}